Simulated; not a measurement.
{"formula": "GeS2", "space_group": "Fdd2", "property": "point defect", "of": {"defect": "Al on Ge's site", "site": ["Ge", "8a", 0, 0, 0]}, "method": {"name": "DD-RSH-CAM supercell at one k-point, with the atoms held where r²SCAN+rVV10 left them after a search in PBEsol, and corrected for its size", "program": "VASP 6.6.1, with our DFT code for the band gap and the permittivities, and pydefect 0.10.1 for the correction", "known_error": "Four deep acceptors' levels were 0.4 to 1.2 eV deeper than measured."}, "notes": ["Charges from +1 to −1 were calculated, in a supercell of 54 atoms whose images lie 11.8 Å apart. There, at one mean-value k-point, away from Γ, VASP relaxed 13 defect structures with PBEsol, and then, with r²SCAN+rVV10, the best at each charge that the defect held. A relaxation stops, often at its first step in the second functional, once it is predicted to gain under 4 meV more in the first or 8 meV in the second, and that gain is counted. One that runs out of steps may have up to 50 meV left. The size correction (after Kumagai and Oba) uses a static permittivity of 5.3 to 8.5 by axis. Of two sites it is on the one that is lowest at a charge of −1, by 0.01 eV in PBEsol. Its other charges were started only there, and on another site its levels may differ.", "VASP then ran DD-RSH-CAM on four of the defect's structures and on the perfect cell, with the atoms held. Those are the states that were stable in r²SCAN or might become so, and the hybrid hasn't tested any other charge. The valence-band top is the perfect cell's highest level, moved by r²SCAN's step from its k-point to the true top, and the gap of 4.4 eV is DD-RSH-CAM's by our DFT code. DD-RSH-CAM's share of exact exchange falls from 100% at short range to 21% at long range, which is the inverse of the crystal's electronic permittivity, and is half way between at 0.4 Å.", "This Al has no valence electron left to give once the defect's charge is −1, so at +1 the further holes are on the host's atoms. Only the nearest neighbours are listed, so longer bonds may be left out.", "The remaining notes are on the crystal's structure and ground state.", "The gap in r²SCAN+rVV10 is typically 20 to 30% too narrow, by our tests."], "caution": "Some of these results are doubtful; see the notes after them.", "values": {"host_band_gap_eV": 4.38, "stable_charges": [1, 0, -1], "transition_levels": [{"charges": "+1/0", "above_valence_band_eV": 0.72, "below_conduction_band_eV": 3.66}, {"charges": "0/-1", "above_valence_band_eV": 1.26, "below_conduction_band_eV": 3.12}]}, "structure": {"cell": {"a": 11.762, "b": 22.524, "c": 6.885}, "sites": [["Ge", "8a", 0, 0, 0], ["Ge", "16b", 0.1243, 0.1124, 0.2664], ["S", "16b", 0.0497, 0.4258, 0.3032], ["S", "16b", 0.0595, 0.3716, 0.8175], ["S", "16b", 0.0908, 0.2712, 0.4115]], "relaxed_in": "r²SCAN+rVV10", "starting_structure": "a calculated one from the Materials Project"}, "ground_state": {"method": "r²SCAN+rVV10", "program": "our DFT code", "energy_above_hull_meV_per_atom": 6, "magnetic_order": "none"}, "notes_on_the_results": {"notes": ["As the Fermi level rises through the gap, the defect's charge goes from +1 to 0, then −1. (+1/0) lies 0.72 eV above the valence-band top and 3.66 eV below the conduction-band bottom. (0/−1) lies 1.26 eV above the valence-band top and 3.12 eV below the conduction-band bottom.", "Counting from the valence-band top, the study from r²SCAN+rVV10's energies, in HSE06's gap of 3.5 eV, has (+1/0) unsettled at 0.06 eV; (0/−1) at 1.09 eV. That puts (0/−1) 2.44 eV below HSE06's conduction-band bottom. That study's energy at a charge of 0 isn't plain r²SCAN's, whose self-interaction tends to spread a carrier. The trapped hole's energy is taken from its orbital, as calculated in the same structure without that carrier.", "At a charge of −1, it has 4 S at 2.25 Å, where Ge had 4 S at 2.23 Å. At a charge of 0, with one unpaired electron and 88% of the atoms' spin on two S, it has 4 S at 2.20 to 2.30 Å, where Ge had 4 S at 2.23 Å. At a charge of +1, it has 4 S at 2.17 to 2.32 Å, where Ge had 4 S at 2.23 Å, and 2 S atoms have moved 1.1 Å off their sites, and two S have formed a bond of 2.15 Å.", "With self-interaction taken out, the study in r²SCAN traps a hole 1.09 eV from the valence-band top, at a charge of 0. Methods can differ by half an eV or more on such a carrier, even on one structure.", "In the study in r²SCAN, the last hole at a charge of +1 is bound hardly more deeply, if at all, than one that traps itself in the perfect crystal, which gains 0.17 eV with its self-interaction avoided. So it may belong or pass to the host, and that charge may not be stable.", "The remaining notes are on the crystal's structure and ground state.", "The crystal's relaxation began in space group Pc with 36 atoms in the primitive cell, and ended within 0.03 Å of the higher symmetry of space group Fdd2.", "The crystal lies 6 meV per atom above another structure of this formula, a measured one (COD 1528803) in space group I-42d."]}, "run_times": {"this_property": ["Our DFT code, r²SCAN DFPT permittivity and Born charges with their ground state (18 atoms, 32 k-points, further k-points of its own for the field's response): 21 s on 16 vCPUs (AMD EPYC).", "Our DFT code, RPA@r²SCAN dielectric matrix at one q-point with its ground state (18 atoms, 3 k-points, 1,902 empty bands, 150 eV screening cutoff): 2.6 min on 16 vCPUs (AMD EPYC).", "Our DFT code, DD-RSH-CAM single point (18 atoms, 20 k-points): 12 min on 16 vCPUs (AMD EPYC).", "Our DFT code, DD-RSH-CAM's screened stand-in single point with band energies (18 atoms, 20 k-points, bands at 6 k-points): 39 min on 16 vCPUs (AMD EPYC).", "Our DFT code, r²SCAN single point, 2 runs (18 atoms): 14 s (20 k-points) and 30 s (96 k-points) on 4 vCPUs (AMD EPYC).", "Our DFT code, r²SCAN single point with band energies, 2 runs (18 atoms, 20 k-points): 13 s (bands at 37 k-points) and 17 s (bands at 55 k-points) on 16 vCPUs (AMD EPYC).", "Our DFT code, r²SCAN single point with band energies (18 atoms, 20 k-points, bands at 20 k-points): 24 s on 4 vCPUs (AMD EPYC).", "Our DFT code, HSE06 single point with band energies (18 atoms, 20 k-points, bands at 6 k-points): 32 min on 16 vCPUs (AMD EPYC).", "Our DFT code, r²SCAN single point with band energies (18 atoms, 63 k-points, bands at 4 k-points): 20 s on 4 vCPUs (AMD EPYC).", "Our DFT code, r²SCAN DFPT Γ-point phonons, permittivity and Born charges with their ground state (18 atoms, 32 k-points, further k-points of its own for the field's response): 71 s on 16 vCPUs (AMD EPYC).", "pydefect, finite-size charge corrections, 22 runs: 2 to 3 s each on 4 vCPUs, summing to 46 s.", "Its runs, timed or not, include those on the perfect crystal, and the semilocal search for the defect's structures."]}}